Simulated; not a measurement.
{"formula": "Gd2MgGeO6", "space_group": "R-3", "property": "effective masses", "method": {"name": "r²SCAN without spin–orbit coupling or phonons, as the bare bands' conductivity masses, averaged over each edge's carriers at 300 K", "program": "The DFT code and BoltzTraP2 26.3.1"}, "notes": ["A carrier's mass is the harmonic mean over directions.", "The distance to the next band is the least at one k-point, among the states within 0.1 eV of the edge.", "Spin–orbit coupling on its heavy atoms can change the masses markedly.", "The moments are held in their order, which a real crystal may have lost at 300 K. Another order, even of nearly the same energy, can halve or double a heavy mass.", "Values are capped at 50 mₑ. A heavier mass is only rough, and the interpolation's noise can make it far too light.", "Coordinates of k are in the reciprocal axes of the conventional cell.", "The remaining notes are on the crystal's structure and ground state.", "The gap in r²SCAN is typically 20 to 30% too narrow, by our tests.", "r²SCAN can choose the wrong magnetic order, or give one to a crystal that really has none."], "caution": "Some of these results are doubtful; see the notes after them.", "structure": {"cell": {"a": 5.447, "c": 12.951}, "sites": [["Gd", "6c", 0, 0, 0.2544], ["Mg", "3a", 0, 0, 0], ["Ge", "3b", 0, 0, 0.5], ["O", "18f", 0.0184, 0.4265, 0.2493]], "relaxed_in": "r²SCAN", "starting_structure": "a calculated one from the Alexandria database"}, "values": {"electron_mass_mₑ": "over 50", "electron_masses_by_direction_mₑ": {"in the ab plane": "over 50", "along c": "over 50"}, "electron_density_of_states_mass_mₑ": "over 50", "conduction_bottom_at": "near k = (0.29, −0.04, 0.96)", "distance_to_the_next_conduction_band_of_its_spin_eV": 0.0, "hole_mass_mₑ": 2.3, "hole_masses_by_direction_mₑ": {"in the ab plane": 2.9, "along c": 1.6}, "hole_density_of_states_mass_mₑ": 7.9, "effective_density_of_valence_states_at_300_K_per_cm3": 5.5e+20, "valence_top_at": "zone-boundary point k = (0.5, 0, 0.5)", "distance_to_the_next_valence_band_of_its_spin_eV": 0.15}, "ground_state": {"method": "r²SCAN", "program": "dft", "energy_above_hull_meV_per_atom": 32, "magnetic_order": "antiferromagnetic"}, "notes_on_the_results": {"notes": ["Electrons, whose edge lies at a point near k = (0.29, −0.04, 0.96): 180 mₑ in the ab plane and 110 along c, with a harmonic mean of 150. Their density-of-states mass, with all bands and valleys, is 82 mₑ. At the edge's own wavevector, the next band of its spin lies 0.03 eV higher. Among the states within 0.1 eV of the edge, that vertical distance falls to zero.", "HSE06 puts the conduction bottom at Γ, so the electrons' masses may differ from these.", "HSE06 puts the valence top at Γ, so the holes' masses may differ from these.", "The conduction bottom is probably gadolinium's empty 4f level, as it chiefly was in 161 of the 162 similar crystals with such heavy electrons whose edges we analysed. The electrons' masses then depend strongly on where that level falls, and in one repeat a second code's was nearly three times as heavy.", "The remaining notes are on the crystal's structure and ground state.", "The crystal lies 32 meV per atom above another structure of this formula, one from our own calculations in space group P2_1/c."], "on_the_method": {"known_error": "We have no test on magnets or on bands as narrow as its electrons', whose masses depend strongly on the functional, and whose real carriers often hop as small polarons."}}, "run_times": {"this_property": ["r²SCAN single point with band energies, 5 runs (10 atoms, 7×7×7 k-mesh, spin-polarised): from 22 s (bands at 90 k-points) to 53 s (bands at 320 k-points) on 16 vCPUs (Intel Xeon), summing to 3.3 min.", "r²SCAN single point with band energies (10 atoms, 7×7×7 k-mesh, bands at 1 k-point, spin-polarised): 37 s on 4 vCPUs (Intel Xeon).", "BoltzTraP2, band interpolation and Boltzmann transport (10 atoms, 24 bands, 629 irreducible k-points): 19 s on 4 vCPUs (AMD EPYC).", "Together these used 56 vCPU-minutes."]}}